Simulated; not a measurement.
{"formula": "LaAlO3", "space_group": "R-3c", "property": "relaxed structure and ground state", "method": {"name": "MS2", "program": "VASP 6.6.1", "in_general": "The crystal is relaxed with density functional theory in VASP, a plane-wave PAW code, using MS2, a meta-GGA functional, with spin. DFT starts from a learned potential's guess (PET-MAD or PET-OMat) where that lies near the starting structure, and from the starting structure too where the guess goes far. A few collinear magnetic orders are tried wherever a moment survives, and the relaxation keeps the starting symmetry unless such an order lowers it. All this is at 0 K, for perfectly ordered crystals, without zero-point energy, spin–orbit coupling, a Hubbard U or long-range dispersion forces. VASP gives the energies, forces and stresses, and our own optimiser moves the atoms and the cell, with the stress corrected for the finite cutoff. In our tests, runs on one structure settled in states up to 0.17 eV per atom apart, and volumes were up to 8% too small."}, "values": {"volume_Å3_per_atom": 10.81, "density_g_per_cm3": 6.57, "formation_energy_eV_per_atom": -3.446, "band_gap_eV": 4.2, "least_direct_gap_eV": 4.27, "magnetic_order": "none"}, "structure": {"cell": {"a": 5.352, "c": 13.066}, "sites": [["La", "6a", 0, 0, 0.25], ["Al", "6b", 0, 0, 0], ["O", "18e", 0.4656, 0, 0.25]], "relaxed_in": "MS2", "starting_structure": "a measured one from the Crystallography Open Database", "before_relaxation": {"space_group": "R-3c", "cell": {"a": 5.36, "c": 13.086}, "sites": [["La", "6a", 0, 0, 0.25], ["Al", "6b", 0, 0, 0], ["O", "18e", 0.4719, 0, 0.25]]}}, "measured": ["Measured at an unlisted temperature: a = 5.360 Å and c = 13.086 Å (Journal of Physics: Condensed Matter 12, 349, 2000; COD 1521190). The relaxed volume is 0.5% smaller. In the measured cell, the relaxed fractional coordinates put every atom within 0.04 Å of its measured place."], "notes_on_the_results": {"notes": ["Relaxed LaAlO₃: space group R-3c, 10 atoms in the primitive cell, 10.81 Å³ per atom, 6.57 g/cm³", "Neighbours: La has 12 O (3 at 2.49, 6 at 2.68 and 3 at 2.86 Å) [LaO₁₂ cuboctahedron]. Al has 6 O at 1.90 Å [AlO₆ octahedron]. O has 2 Al at 1.90 Å (169° apart) and 4 La (1 at 2.49, 2 at 2.68 and 1 at 2.86 Å). The shortest La–Al distance is 3.27 Å, La–La 3.78 Å and Al–Al 3.78 Å.", "Formation energy: −3.446 eV per atom, from double hcp La (space group P6_3/mmc), fcc Al (space group Fm-3m) and O₂ molecules.", "Magnetism: no moments survive from a start with parallel spins.", "Band gap (MS2): 4.20 eV, indirect, from the zone-boundary point k = (0, 0.5, 1) to Γ. The least direct gap is 4.27 eV, at Γ. Here k is in the reciprocal axes of the conventional cell."]}, "run_times": {"this_calculation": ["VASP, MS2 single point, 2 runs (10 atoms): 2.0 min (6×6×6 k-mesh) and 2.2 min (50 k-points, spin-polarised, light settings) on 4 vCPUs.", "The learned potential PET-OMat, finite-difference Hessian to precondition DFT's relaxation (10 atoms): 11 s on 4 vCPUs (AMD EPYC).", "VASP, MS2 relaxation (10 atoms, 50 k-points, 8 steps): 15 min on 4 vCPUs (AMD EPYC).", "VASP, MS2 single point with band energies (10 atoms, 108 k-points, bands at 73 k-points): 4.5 min on 4 vCPUs (Intel Xeon).", "Together these used 96 vCPU-minutes."]}}